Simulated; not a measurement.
{"formula": "Rb2Ac2ZrS6", "space_group": "C2/m", "property": "relaxed structure and formation energy", "method": {"name": "r²SCAN+rVV10", "program": "dft", "known_error": "On compounds with a large volume per atom in our tests, it missed measured formation enthalpies by 0.06 eV per atom and volumes by 1.7% on average."}, "notes": ["A learned potential took the relaxation's first steps, and DFT finished it. No distortion of lower symmetry was looked for, except any that an order of spins or orbitals brings, so the crystal may be unstable against one.", "The values with spin–orbit coupling rest on a further run, with no atom moved. All the others leave it out.", "The hull is built from a list of measured and predicted phases of these elements, in the same method. Most of those were relaxed by a learned potential and then loosely by DFT, which in a few left the potential's cell as it was.", "In our tests the cohesive energies of 22 transition metals missed by 0.4 eV per atom on average, and a compound carries its elements' errors in proportion.", "A label such as S1 counts that element's sites, in the structure's order.", "The formation energy is relative to bcc Rb, fcc Ac, ω-Zr (lower in r²SCAN+rVV10 than its usual form) and orthorhombic S₈.", "Our list of phases has no other structure of this formula, so none was compared.", "Actinium has no stable isotope, so this crystal is radioactive.", "The gap in r²SCAN+rVV10 is typically 20 to 30% too narrow, by our tests."], "values": {"formation_energy_eV_per_atom": -2.044, "energy_above_hull_meV_per_atom": 75, "cohesive_energy_eV_per_atom": 5.11, "band_gap_eV": 2.63, "gap_is_direct": true, "least_direct_gap_eV": 2.63, "density_g_per_cm3": 4.27, "volume_Å3_per_atom": 32.13, "magnetic_order": "none", "formation_energy_with_spin_orbit_eV_per_atom": -2.042, "band_gap_with_spin_orbit_eV": 2.6, "least_direct_gap_with_spin_orbit_eV": 2.62, "dimensions_of_bonding": 3, "is_polar": false, "nearest_neighbours_Å": {"Zr–S": 2.6, "Ac–S": 2.96, "Rb–S": 3.31}, "neighbours": {"Rb": "6 S (2 at 3.31, 2 at 3.33 and 2 at 3.53 Å)", "Ac": "6 S (2 at 2.96, 2 at 2.98 and 2 at 2.99 Å) [AcS₆ octahedron, angles 76 to 99°]", "Zr": "6 S (2 at 2.60 and 4 at 2.62 Å) [ZrS₆ octahedron]", "S1": "1 Zr at 2.60 Å, 2 Ac at 2.98 Å and 2 Rb at 3.31 Å", "S2": "1 Zr at 2.62 Å, 2 Ac at 2.96 and 2.99 Å and 2 Rb at 3.33 and 3.53 Å"}, "lowest_mixture_of_other_formulas": [{"formula": "RbAcS2", "space_group": "R-3m", "share_of_atoms": 0.364, "formation_energy_eV_per_atom": -2.184, "structure_is_by_analogy": true}, {"formula": "Ac2ZrS5", "space_group": "Pnma", "share_of_atoms": 0.364, "formation_energy_eV_per_atom": -2.342, "structure_is_by_analogy": true}, {"formula": "Rb2ZrS3", "space_group": "C2/c", "share_of_atoms": 0.273, "formation_energy_eV_per_atom": -1.735, "structure_is_from": "Alexandria"}], "energy_above_that_mixture_meV_per_atom": 75}, "structure": {"cell": {"a": 7.363, "b": 12.475, "c": 8.076, "beta": 107.66}, "sites": [["Rb", "4g", 0, 0.1709, 0], ["Ac", "4h", 0, 0.3348, 0.5], ["Zr", "2c", 0, 0, 0.5], ["S", "4i", 0.225, 0, 0.3071], ["S", "8j", 0.2132, 0.1497, 0.6927]], "relaxed_in": "r²SCAN+rVV10", "before_relaxation": {"source": "a calculated one from the Alexandria database", "space_group": "C2/m", "cell": {"a": 7.4, "b": 12.555, "c": 8.212, "beta": 107.04}, "sites": [["Rb", "4g", 0, 0.1678, 0], ["Ac", "4h", 0, 0.3346, 0.5], ["Zr", "2c", 0, 0, 0.5], ["S", "4i", 0.2288, 0, 0.3108], ["S", "8j", 0.2107, 0.1504, 0.6886]]}}, "notes_on_the_results": {"notes": ["Through its 6 S, Ac shares edges with 3 Ac and 3 Zr. Through its 6 S, Zr shares edges with 6 Ac. That count leaves out Rb.", "No moments survive from a start with parallel spins.", "The band gap is direct, at the zone-boundary point k = (0, 1, 0). Here k is in the reciprocal axes of the conventional cell."]}, "run_times": {"relaxation_and_ground_state": ["The learned potential PET-MAD, first guess at the structure, which DFT may not use (11 atoms): 12 s on 4 vCPUs (Intel Xeon).", "r²SCAN+rVV10 single point, 2 runs (11 atoms): 24 s (3×3×3 k-mesh) and 45 s (24 k-points, spin-polarised) on 4 vCPUs.", "r²SCAN+rVV10 single point (11 atoms, 5×5×5 k-mesh): 15 s on 16 vCPUs (Intel Xeon).", "r²SCAN+rVV10 relaxation (11 atoms, 24 k-points, 5 steps): 40 s on 16 vCPUs (Intel Xeon).", "r²SCAN+rVV10 single point with band energies (11 atoms, 24 k-points, bands at 77 k-points): 22 s on 16 vCPUs (Intel Xeon).", "r²SCAN+rVV10 single point with band energies (11 atoms, 24 k-points, bands at 27 k-points): 31 s on 4 vCPUs (AMD EPYC).", "r²SCAN+rVV10+SOC single point with band energies (11 atoms, 3×3×3 k-mesh, bands at 9 k-points): 45 s on 16 vCPUs (Intel Xeon).", "Together these used 40 vCPU-minutes."]}}